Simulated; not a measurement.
{"formula": "Ac2(CN2)NCl", "space_group": "Cmmm", "property": "refractive index and optical absorption", "method": {"name": "r²SCAN by independent particles, moved to HSE06's gap, without excitons, local fields, phonons or spin–orbit coupling", "program": "dft", "known_error": "In our tests on 54 crystals with direct gaps over 1.2 eV, it missed the refractive index measured below the gap by 3% on average, while Abbe numbers were about a quarter too high, and absorption near the edge was often only half the measured."}, "notes": ["The onsets share the error of HSE06's gap. In our tests on 150 semiconductors to which it gave 1 to 4 eV, HSE06 missed the measured gap by 0.3 eV on average, and was up to about 1 eV too narrow in ionic ones.", "The remaining notes are on the crystal's structure and ground state.", "The gap in r²SCAN is typically 20 to 30% too narrow, by our tests."], "structure": {"cell": {"a": 9.962, "b": 13.746, "c": 4.101}, "sites": [["Ac", "4g", 0.2099, 0, 0], ["Ac", "4j", 0, 0.3592, 0.5], ["C", "4e", 0.25, 0.25, 0], ["N", "4h", 0.3436, 0, 0.5], ["N", "8p", 0.1744, 0.3205, 0], ["Cl", "4j", 0, 0.1219, 0.5]], "relaxed_in": "r²SCAN", "starting_structure": "a guess, made by putting other elements into another crystal's structure, and relaxing or resizing it with learned potentials"}, "values": {"refractive_index_at_long_wavelengths": 2.1, "electronic_permittivity": 4.43, "refractive_index_at_589_nm": 2.18, "refractive_index_at_589_nm_by_polarisation": {"along a": 2.18, "along b": 2.21, "along c": 2.13}, "birefringence_at_long_wavelengths": 0.091, "birefringence_at_589_nm": 0.086, "abbe_number": 21, "onset_of_direct_absorption_at_1_per_μm_eV": 3.57, "onset_above_band_gap_eV": 0.95, "onset_of_direct_absorption_at_10_per_μm_eV": 4.25, "direct_absorption_at_589_nm_per_μm": 0, "efficiency_of_an_ideal_solar_cell_0.5_μm_thick_by_direct_absorption_percent": 0.7}, "ground_state": {"method": "r²SCAN", "program": "dft", "energy_above_hull_meV_per_atom": 0, "magnetic_order": "none"}, "notes_on_the_results": {"notes": ["Every transition is moved up by 0.67 eV, which makes the least direct gap 3.34 eV, as in HSE06. The band gap in HSE06 is 2.62 eV, and without phonons nothing is absorbed between the two.", "The transition across r²SCAN's least direct gap, at Γ, is forbidden or nearly so: its Kane energy 2|p|²/m is under 0.01 eV. The first transition at that point whose mean Kane energy is 1 eV or more lies 0.66 eV higher.", "Some polarisation reaches 1 per μm at 3.53 eV, and at 3.77 eV all of them do, a spread of 0.24 eV. By axis, it is first reached at 3.77 eV along a, 3.53 eV along b and 3.76 eV along c.", "Up to 10 eV, the mean ε₂, smoothed by 0.1 eV, has peaks of 2.5 at 4.5 eV and 5.9 at 7.5 eV.", "Sunlight (AM1.5G) offers 4.9 mA/cm² above the band gap of 2.62 eV, of which a film 500 nm thick on a mirror, with no reflection at its front, absorbs 0.3 by direct transitions. With only the radiative loss of a perfect absorber with that gap, a film's efficiency would be 0.7%. With so indirect a gap a real film also absorbs with a phonon's help, as silicon does, and could be far more efficient."]}, "run_times": {"this_property": ["HSE06 single point with band energies (14 atoms, 54 k-points, bands at 5 k-points): 22 s on 32 vCPUs (AMD EPYC).", "r²SCAN single point with independent-particle optics, 2 runs (14 atoms, 72 k-points): 33 s (1 k-point for the optics, 74 empty bands) and 15 min (103 empty bands, k·p interpolation between the k-points) on 4 vCPUs (AMD EPYC).", "Together these used 73 vCPU-minutes."]}}